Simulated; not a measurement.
{"formula": "K4Ge(P2S6)2", "space_group": "C2/c", "property": "refractive index and optical absorption", "method": {"name": "r²SCAN+rVV10 by independent particles, moved to HSE06's gap, without excitons, local fields, phonons or spin–orbit coupling", "program": "dft", "known_error": "In our tests on 54 crystals with direct gaps over 1.2 eV, it missed the refractive index measured below the gap by 3% on average, while Abbe numbers were about a quarter too high, and absorption near the edge was often only half the measured."}, "notes": ["Local fields, which are strong in a molecule or a molecular ion, would lower the index most along its bonds, and can halve the birefringence.", "The onsets share the error of HSE06's gap. In our tests on 150 semiconductors to which it gave 1 to 4 eV, HSE06 missed the measured gap by 0.3 eV on average, and was up to about 1 eV too narrow in ionic ones.", "The remaining notes are on the crystal's structure and ground state.", "The gap in r²SCAN+rVV10 is typically 20 to 30% too narrow, by our tests."], "structure": {"cell": {"a": 11.992, "b": 7.764, "c": 23.176, "beta": 99.81}, "sites": [["K", "8f", 0.0972, 0.0883, 0.1857], ["K", "8f", 0.1845, 0.4766, 0.545], ["Ge", "4e", 0, 0.541, 0.25], ["P", "8f", 0.0963, 0.2844, 0.8748], ["P", "8f", 0.1494, 0.437, 0.3839], ["S", "8f", 0.0409, 0.2999, 0.4199], ["S", "8f", 0.0678, 0.323, 0.6789], ["S", "8f", 0.0789, 0.2067, 0.9532], ["S", "8f", 0.1444, 0.3748, 0.2918], ["S", "8f", 0.1915, 0.1484, 0.8289], ["S", "8f", 0.1906, 0.0686, 0.5777]], "relaxed_in": "r²SCAN+rVV10", "starting_structure": "a measured one from the Crystallography Open Database"}, "values": {"refractive_index_at_long_wavelengths": 2.16, "electronic_permittivity": 4.67, "refractive_index_at_589_nm": 2.26, "refractive_index_at_589_nm_by_polarisation": {"along b": 2.14, "perpendicular to the bc plane": 2.27, "along c": 2.37}, "birefringence_at_long_wavelengths": 0.195, "birefringence_at_589_nm": 0.228, "abbe_number": 15, "onset_of_direct_absorption_at_1_per_μm_eV": 3.3, "onset_above_band_gap_eV": 0.14, "onset_of_direct_absorption_at_10_per_μm_eV": 3.9, "direct_absorption_at_589_nm_per_μm": 0, "efficiency_of_an_ideal_solar_cell_0.5_μm_thick_by_direct_absorption_percent": 2.2}, "ground_state": {"method": "r²SCAN+rVV10", "program": "dft", "energy_above_hull_meV_per_atom": 0, "magnetic_order": "none"}, "notes_on_the_results": {"notes": ["Every transition is moved up by 0.73 eV, which makes the least direct gap 3.22 eV, as in HSE06. The band gap in HSE06 is 3.16 eV, and without phonons nothing is absorbed between the two.", "The transition across r²SCAN+rVV10's least direct gap, at Γ, is forbidden or nearly so: its Kane energy 2|p|²/m is under 0.01 eV. The first transition at that point whose mean Kane energy is 1 eV or more lies 0.80 eV higher.", "The polarisations' onsets lie close together: their spread, from where one reaches 1 per μm to where all do, is 0.05 eV.", "Up to 10 eV, the mean ε₂, smoothed by 0.1 eV, has peaks of 5.5 at 5.1 eV and 6.6 at 8.9 eV.", "Sunlight (AM1.5G) offers 1.2 mA/cm² above the band gap of 3.16 eV, of which a film 500 nm thick on a mirror, with no reflection at its front, absorbs 0.9 by direct transitions. With only the radiative loss of a perfect absorber with that gap, a film's efficiency would be 2.2%."]}, "run_times": {"this_property": ["HSE06 single point with band energies (42 atoms, 9 k-points, bands at 7 k-points): 54 s on 32 vCPUs (AMD EPYC).", "r²SCAN+rVV10 single point with independent-particle optics, 2 runs (42 atoms, 16 k-points): 33 s (1 k-point for the optics, 73 empty bands) and 16 min (192 empty bands, k·p interpolation between the k-points) on 16 vCPUs.", "Together these used 4.9 vCPU-hours."]}}